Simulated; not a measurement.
{"formula": "MgAg7", "space_group": "Fm-3m", "property": "orbital make-up of the electronic states", "method": {"name": "r²SCAN, with Löwdin's projections of the states", "program": "our DFT code", "known_error": "In our tests on 61 crystals, our DFT code and VASP agreed within 0.05 eV on a centre and 1 point on a share nine times in ten, but another choice of orbitals often changes a share by 10 to 60% of itself, and typically moves a centre by 0.1 eV, or by 0.3 for an early metal's d and 0.7 for a metal's p."}, "notes": ["Our DFT code projects the states on free atoms' orbitals, made orthogonal by Löwdin's method, and our own script averages over energy, so counts and shares are approximate.", "A shell's centre is the mean energy of the middle 80% of its filled states, over all its element's atoms, and its marks are the means around their 10% and 90% points. Its count includes its share of the bonds, so a formally empty shell has one too.", "Energies are from the Fermi level, and states are counted down to −12 eV. A shell may have gaps between its marks, so its centre is a mean and needn't be a level. Weight in a distant band can pull a mark far out, and the centre too.", "Densities of states are of both spins, and are converged to about 5%, except beside narrow peaks and in dips. Those at the Fermi level are averaged over about 0.1 eV, so beside a steep edge they take in its tail."], "caution": "Some of these results are doubtful; see the notes after them.", "values": {"filled_shells": {"Ag 4d": {"electrons_per_atom": 9.9, "centre_eV": -4.9, "lower_mark_eV": -6.2, "upper_mark_eV": -3.6}}, "states_at_the_fermi_level_per_eV_per_atom": 0.3, "mean_states_per_eV_per_atom_in_ranges_from_the_fermi_level": {"−1.5 to 0 eV": 0.26, "−0.3 to 0 eV": 0.28, "0 to 0.3 eV": 0.3, "0 to 1.5 eV": 0.26}, "shares_at_the_fermi_level_percent": {"Ag 4d": 12, "the rest": 88}, "states_at_the_fermi_level_per_eV_per_atom_of_its_element": {"Ag 4d": 0.042}}, "structure": {"cell": {"a": 8.223}, "sites": [["Mg", "4a", 0, 0, 0], ["Ag", "4b", 0.5, 0.5, 0.5], ["Ag", "24d", 0, 0.25, 0.25]], "relaxed_in": "r²SCAN", "starting_structure": "a calculated one from the Alexandria database"}, "ground_state": {"method": "r²SCAN", "program": "our DFT code", "energy_above_hull_meV_per_atom": 14, "magnetic_order": "none"}, "notes_on_the_results": {"notes": ["Within 1.5 eV of the Fermi level the density of states, per eV and atom and averaged over about 0.1 eV, is highest (0.31) at +0.10 eV. Within 1.5 eV of the Fermi level it is lowest (0.21) at −1.00 eV.", "The rest of the states lies in shells that aren't named, such as most elements' outer s, or in no orbital, as between the atoms. At the Fermi level it is so large that the named shells are a poor description. Most metals' empty p shells aren't projected on, so their neighbours' counts and shares take in part of that weight."]}, "run_times": {"this_property": ["Our DFT code, r²SCAN single point with density of states (8 atoms, 8×8×8 k-mesh, 14×14×14 k-mesh for the density of states): 37 s on 4 vCPUs (AMD EPYC)."]}}